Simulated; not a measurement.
{"formula": "Ca3Al2O6", "space_group": "I4/mmm", "property": "Seebeck coefficient against doping and temperature", "of": {"carriers": "electrons"}, "method": {"name": "Boltzmann equation at a constant relaxation time, on HSE06's bands with spin–orbit coupling, as our own script fitted them to its levels and r²SCAN's", "program": "The DFT code and BoltzTraP2 26.3.1", "known_error": "In our only tests with gaps over 1 eV in r²SCAN, on three oxides and TiCoSb, whose gaps reach 2.2 eV, it fell short of all 14 measured coefficients, typically by a third. Our checks add no k-points between the lines that a note describes, so a value can occasionally be off by several times what they show, above all where many bands cross near an edge, as in a supercell."}, "notes": ["Each mass is that of one parabolic band with as many electrons and the same conductivity or Seebeck coefficient.", "The values without an axis are for grains of all orientations side by side.", "While one sign of carrier conducts, the coefficient depends on how the relaxation time changes with energy, and not on its length. The second set of values has scattering in proportion to the density of states, which in doped crystals missed measurements by more, nearly always falling short, and sometimes had the wrong sign.", "Doping only moves the Fermi level in the static crystal's bands, which is crude at 10²¹ per cm³. Phonon drag and polarons are left out, and whether the crystal can be so doped or so heated isn't calculated.", "The remaining notes are on the crystal's structure and ground state.", "The gap in r²SCAN is typically 20 to 30% too narrow, by our tests."], "values": {"net_doping_per_cm3": [1e+18, 1e+19, 1e+20, 1e+21], "seebeck_coefficient_microvolt_per_K": {"300 K": [-429, -238, -96, -43], "600 K": [-554, -359, -191, -79], "900 K": [-636, -439, -255, -107]}, "seebeck_coefficient_with_scattering_by_density_of_states_microvolt_per_K": {"300 K": [-377, -186, -34, -34], "600 K": [-466, -270, -92, -47], "900 K": [-533, -336, -151, -63]}, "seebeck_coefficient_by_axis_microvolt_per_K": {"a": {"300 K": [-432, -240, -102, -46], "600 K": [-564, -369, -202, -83], "900 K": [-648, -452, -266, -112]}, "c": {"300 K": [-420, -228, -71, 20], "600 K": [-508, -312, -130, 16], "900 K": [-561, -363, -172, 2]}}, "conductivity_over_relaxation_time_1e18_per_ohm_m_s": {"300 K": [0.046, 0.46, 4.1, 25], "600 K": [0.039, 0.38, 3.5, 25], "900 K": [0.032, 0.32, 3.0, 24]}, "conductivity_over_relaxation_time_by_axis_1e18_per_ohm_m_s": {"a": {"300 K": [0.054, 0.53, 4.9, 36], "600 K": [0.047, 0.47, 4.4, 35], "900 K": [0.042, 0.42, 4.0, 34]}, "c": {"300 K": [0.031, 0.3, 2.4, 3.9], "600 K": [0.022, 0.21, 1.6, 3.7], "900 K": [0.014, 0.13, 1.1, 3.3]}}, "fermi_level_above_the_conduction_band_bottom_eV": {"300 K": [-0.06, 0.0, 0.11, 0.3], "600 K": [-0.19, -0.07, 0.07, 0.3], "900 K": [-0.36, -0.18, 0.01, 0.28]}, "conductivity_mass_in_electron_masses": {"300 K": [0.61, 0.62, 0.69, 1.1], "600 K": [0.72, 0.73, 0.81, 1.1], "900 K": [0.87, 0.87, 0.92, 1.2]}, "seebeck_mass_in_electron_masses": {"300 K": [0.61, 0.61, 0.74, 1.4], "600 K": [0.8, 0.81, 0.95, 1.4], "900 K": [1.0, 1.0, 1.1, 1.3]}, "highest_power_factor_over_relaxation_time_1e10_W_per_m_K2_s": {"300 K": 6.3, "600 K": 18, "900 K": 29}, "doping_at_that_power_factor_per_cm3": {"300 K": 4e+20, "600 K": 5e+20, "900 K": 6e+20}, "seebeck_coefficient_at_that_power_factor_microvolt_per_K": {"300 K": -69, "600 K": -112, "900 K": -140}, "with_a_coefficient_of_at_least_100_microvolt_per_K": {"highest_power_factor_over_relaxation_time_1e10_W_per_m_K2_s": {"300 K": 3.6}, "doping_at_that_power_factor_per_cm3": {"300 K": 9e+19}, "seebeck_coefficient_at_that_power_factor_microvolt_per_K": {"300 K": -101}}, "gap_of_these_bands_eV": 4.21}, "structure": {"cell": {"a": 3.655, "c": 18.892}, "sites": [["Ca", "2a", 0, 0, 0], ["Ca", "4e", 0, 0, 0.1829], ["Al", "4e", 0, 0, 0.3975], ["O", "4e", 0, 0, 0.3031], ["O", "8g", 0, 0.5, 0.0832]], "relaxed_in": "r²SCAN", "starting_structure": "a calculated one from the Open Quantum Materials Database"}, "ground_state": {"method": "r²SCAN", "program": "dft", "energy_above_hull_meV_per_atom": 42, "magnetic_order": "none"}, "notes_on_the_results": {"notes": ["The bands are r²SCAN's, corrected by a fit to HSE06's own levels at 48 k-points. Near the edges the fit misses a point that is left out of it by about 1 meV, on average.", "The bands have a gap of 4.21 eV, against a gap of 3.21 eV in r²SCAN with spin–orbit coupling.", "Within 0.3 eV of their bottom, the conduction bands have minima at Γ (one valley) and at the zone-boundary point k = (0.5, 0.5, 0) (one valley, 0.19 eV higher). Here k is in the reciprocal axes of the conventional cell. Valleys with a barrier of under 15 meV between them count as one. Where two bands cross, the interpolation can make the crossing look like a valley.", "The sums count the calculated bands' states within 1.2 eV of the band edges, with BoltzTraP2's limit on the Fermi function's argument (fd._FD_XMAX) set to 60. For the second set, our script finds the mean squared velocity at each energy in bins of 0.005 meV, on up to eight randomly shifted k-meshes.", "BoltzTraP2 interpolated the bands from 362 k-points that symmetry leaves distinct, and misses further points near the edges by about 1 meV. The crystal's lattice planes lie up to 9.4 Å apart, so each k-point near a band edge was put on a line of 16 across the zone, at right angles to those planes. As a check, the sums were repeated with lines of half as many, and with a Fourier series that is smoother from one line to the next, each time with other random shifts. That changes the given tables of Seebeck coefficients and conductivities by 1% or less, with a coefficient's size taken as at least 86 μV/K and at most 500.", "The highest power factor is sought among the dopings of 10¹⁷ to 10²¹ per cm³ that give the coefficient the carriers' own sign, and leave the Fermi level within 0.5 eV of the gap. At 300 K its coefficient is under 100 μV/K in size, so the carriers' own conduction of heat would leave a poor thermoelectric."]}, "run_times": {"this_property": ["r²SCAN+SOC single point with band energies, 5 runs (11 atoms, 100 k-points): from 13 s (bands at 40 k-points) to 60 s (bands at 119 k-points) on 16 vCPUs, summing to 2.4 min.", "r²SCAN+SOC single point with band energies, 2 runs (11 atoms, 100 k-points): 16 s (bands at 10 k-points) and 19 s (bands at 9 k-points) on 4 vCPUs (AMD EPYC).", "Gaussian-process model of a hybrid's correction to the bands, 3 runs: 1 s each on 4 vCPUs (AMD EPYC), summing to 3 s.", "HSE06+SOC single point with band energies, 2 runs (11 atoms, 49 k-points, light settings): 56 s (bands at 21 k-points) and 64 s (bands at 17 k-points) on 16 vCPUs (AMD EPYC).", "BoltzTraP2, band interpolation and Boltzmann transport, 3 runs (11 atoms, 3 bands): from 11 s (204 irreducible k-points) to 14 s (362 irreducible k-points) on 4 vCPUs (AMD EPYC), summing to 36 s.", "BoltzTraP2, band interpolation and search for valleys (11 atoms, 3 bands, 130 irreducible k-points): 4 s on 4 vCPUs (AMD EPYC).", "Together these used 76 vCPU-minutes."]}}